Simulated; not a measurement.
{"formula": "Ag(HF2)F3", "space_group": "P-1", "property": "magnetic ground state among collinear orders", "method": {"name": "r²SCAN+rVV10", "program": "dft", "known_error": "On insulators without a U in our tests, it told rightly whether a magnet has a net moment or is an antiferromagnet in 124 of 135, missed measured ordered moments by 0.4 μB on average, and gave an order to 9 of 22 that really have none. Its competing phases and elements may have used any of our builds. Put on one zero, their energies agreed within 0.13 meV per atom in nine of ten, but about one magnetic run in fifty ended in another state."}, "notes": ["The moments are spins alone, and a site's is that within a sphere whose radius is about 0.4 of its atom's shortest bond.", "A label such as F2 counts that element's sites, in the structure's order."], "caution": "Some of these results are doubtful; see the notes after them.", "structure": {"cell": {"a": 4.088, "b": 4.677, "c": 5.245, "alpha": 91.58, "beta": 110.59, "gamma": 114.69}, "sites": [["Ag", "1a", 0, 0, 0], ["H", "1b", 0, 0, 0.5], ["F", "1d", 0.5, 0, 0], ["F", "2i", 0.0791, 0.8674, 0.364], ["F", "2i", 0.2914, 0.4267, 0.2014]], "relaxed_in": "r²SCAN+rVV10", "starting_structure": "a calculated one from the Alexandria database"}, "values": {"magnetic_order": "antiferromagnetic", "kind_of_order_is_decided_in_this_method": true, "net_moment_μB_per_formula_unit": 0.0, "site_moments_μB": {"Ag": [0.18, -0.18], "F2": [0.03, -0.03]}, "list_of_orders": [{"order": "the ground state's order (spins opposed in all of the Ag–Ag pairs at 4.09 Å, none at 4.68 Å and none at 5.24 Å)", "energy_meV_per_magnetic_atom": -14.9}, {"order": "spins opposed in all of the Ag–Ag pairs at 4.09 Å, all at 4.68 Å and none at 5.24 Å", "energy_meV_per_magnetic_atom": -14.9}, {"order": "spins opposed in all of the Ag–Ag pairs at 4.09 Å, all at 4.68 Å and all at 5.24 Å", "energy_meV_per_magnetic_atom": -14.9}, {"order": "spins opposed in all of the Ag–Ag pairs at 4.09 Å, none at 4.68 Å and all at 5.24 Å", "energy_meV_per_magnetic_atom": -14.9}, {"order": "no moments", "energy_meV_per_magnetic_atom": 0}]}, "ground_state": {"method": "r²SCAN+rVV10", "program": "dft", "energy_above_hull_meV_per_atom": 43}, "notes_on_the_results": {"notes": ["By their coarse meshes of k-points, the list's energies can be several meV off.", "Spins are opposed in all of the Ag–Ag pairs at 4.09 Å and in none at 4.68 Å. The spins form alternating (100) layers, 3.4 Å apart. The pairs that F bridges at over 140° are Ag–F–Ag at 4.09 Å (180°), all opposed.", "This is the lowest state found from 13 collinear starts. The list's distances and energies, per Ag, are from rougher runs with fewer k-points, on the structure relaxed from parallel spins. With the two compared states relaxed and with the full k-points, this state lies 14.8 meV per Ag below the state without moments. In the list, the state at 0 is a metal.", "In r²SCAN+rVV10, a gap as narrow as this crystal's is often half the real one, or less."]}}